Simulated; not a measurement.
{"formula": "Cs2Li2CoO4", "space_group": "P-1", "property": "magnetocrystalline anisotropy and orbital moments", "method": {"name": "r²SCAN with spin–orbit coupling, in the projected form, by second variation", "program": "dft", "known_error": "On insulators with first-row d³ or high-spin d⁵ ions in our tests, it missed the measured anisotropy by up to 0.35 meV per magnetic atom. On eight of those in the DFT code, second variation missed by up to 0.13 meV, which was half of that crystal's measured value, and gave the wrong sign for one with a tiny anisotropy. r²SCAN has no unique form for spins that can tilt. On 60 random magnets with small cells, in the DFT code but with older PAW data and coarser k-meshes, the spin–orbit part in its multicollinear form, which we trust less, differed from the projected form's by a median of 21%, and had the other sign for 6. In the projected form, second variation came within 10% of self-consistent runs for 56 of the 58 of those that had both."}, "notes": ["These values belong to the calculated collinear order, which may well not be the real one, and another order would have others.", "The anisotropy is for 0 K, and includes the dipolar energy. We haven't tested the orbital moments against measurements.", "An element's sites are numbered as they come in the structure.", "The remaining notes are on the crystal's structure and ground state.", "In our tests on oxides, the gap in r²SCAN with a U missed measured ones by 0.5 eV on average, and was about as often too wide as too narrow.", "r²SCAN+U can choose the wrong magnetic order, or give one to a crystal that really has none."], "caution": "Some of these results are doubtful; see the notes after them.", "values": {"anisotropy_constant_MJ_per_m3": 0.095, "anisotropy_energy_meV_per_magnetic_atom": 0.088, "easy_axis": "[1 −0.60 −0.96]", "hard_axis": "[−0.29 1 −0.41]", "direction_is_clear_of_the_known_error": false, "orbital_moments_μB": {"spins along [1 −0.60 −0.96]": {"Co": 0.039, "O1": 0.004, "O2": 0.001, "O3": 0.0, "O4": 0.005}, "spins along [1 0.52 0.08]": {"Co": 0.038, "O1": 0.001, "O2": 0.006, "O3": 0.004, "O4": -0.001}}}, "structure": {"cell": {"a": 5.716, "b": 5.846, "c": 9.289, "alpha": 84.14, "beta": 74.86, "gamma": 87.01}, "sites": [["Cs", "2i", 0.0117, 0.149, 0.2865], ["Cs", "2i", 0.2815, 0.7232, 0.0216], ["Li", "2i", 0.1985, 0.5878, 0.4216], ["Li", "2i", 0.4211, 0.1856, 0.4458], ["Co", "2i", 0.3631, 0.318, 0.7088], ["O", "2i", 0.1372, 0.3572, 0.5997], ["O", "2i", 0.2401, 0.202, 0.8947], ["O", "2i", 0.3978, 0.8629, 0.4026], ["O", "2i", 0.476, 0.4266, 0.2874]], "relaxed_in": "r²SCAN+U (U = 2.3 eV on Co)", "starting_structure": "a calculated one from the Open Quantum Materials Database"}, "ground_state": {"method": "r²SCAN+U", "program": "dft", "energy_above_hull_meV_per_atom": 3, "magnetic_order": "antiferromagnetic", "kind_of_order_is_decided_in_this_method": false}, "notes_on_the_results": {"notes": ["In the calculated order, spins are opposed in all of the Co–Co pairs at 4.19 Å and in all at 5.52 Å. The real crystal's pattern can be another.", "Spin–orbit coupling is added to the collinear state by second variation. In r²SCAN the spin moments within atomic spheres are Co ±2.92, O1 ±0.33, O2 ±0.47, O3 ±0.34, O4 ±0.39 μB. This calculation leaves out the U, so its moments and gap differ from the ground state's. The magnetic atoms are taken to be those of Co. Without spin–orbit coupling, and on a rough k-mesh, the gap is about 1.5 eV.", "The easiest direction comes out as [1 −0.60 −0.96]. Spins along [1 0.52 0.08] cost 0.088 meV per magnetic atom more, and along [−0.29 1 −0.41], the hardest, 0.183. The barrier between the first two is K = 0.095 MJ/m³. In our tests on insulators semilocal functionals have missed by as much as this K, so which direction is easiest is in some doubt.", "In meV per magnetic atom, the energy along [1 0.52 0.08] less that along [1 −0.60 −0.96] is made of +0.113 from spin–orbit coupling in second variation and −0.024 from the dipolar fields between the atoms (without a sample's shape). Half the change in each element's spin–orbit energy is Cs +0.051, Li +0.000, Co +0.064, O −0.005. That splits what two elements cause together equally between them, and would add up to the first part if second order were exact.", "Orbital moments are means over a site's atoms, projected on orthogonalised (Löwdin) atomic orbitals, in second variation, and positive where parallel to the atom's spin.", "The dipolar part is summed over the spin density of the run without spin–orbit coupling. It leaves out each atom's field on itself, taking an atom to be all the points that lie nearest to it.", "In its projected form, r²SCAN sees the spin density only along the direction that is being tested, so a tilt of the spins away from that direction has no exchange field.", "The finest k-mesh has 288 points, with a smearing of 0.05 eV. The directions are compared by their free energies at that smearing. The PAW data and the cutoff, of 594 eV, are the defaults of the DFT code."]}, "run_times": {"this_property": ["r²SCAN single point (18 atoms, 36 k-points, spin-polarised): 77 s on 4 vCPUs (Intel Xeon).", "NumPy and SciPy, dipolar sum over the spin density: 31 s on 4 vCPUs (Intel Xeon).", "r²SCAN single point with force-theorem magnetic anisotropy, continued from the converged state, 2 runs (18 atoms, 36 k-points, spin-polarised): 3.5 min and 16 min (288-point k-mesh for the non-self-consistent bands) on 4 vCPUs (Intel Xeon).", "Together these used 83 vCPU-minutes."]}}